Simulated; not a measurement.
{"formula": "Li4BaN2", "space_group": "I4_1/amd", "property": "Bader charges", "method": {"name": "r²SCAN, with Bader's analysis of the density", "program": "our DFT code", "known_error": "In our tests on over 100 crystals, our DFT code's and VASP's mean charges of an element differed by 0.01 e in the median, and by about 0.3 e at most, in perchlorates, where our DFT code's match a calculation with all the electrons."}, "notes": ["A Bader charge is not an oxidation state: in a salt it's usually smaller, and in an alloy it also counts how the atoms share the space.", "Our own script averages the atoms' charges, and gives any maximum of the density on a bond between two like atoms of a non-metal or metalloid to those atoms."], "values": {"mean_charges_e": {"Li": 0.85, "Ba": 1.22, "N": -2.3}, "mean_basin_volumes_Å3": {"Li": 3.7, "Ba": 29.1, "N": 29.8}}, "structure": {"origin_choice": 2, "cell": {"a": 3.836, "c": 28.163}, "sites": [["Li", "8e", 0, 0.25, 0.2988], ["Li", "8e", 0, 0.25, 0.7709], ["Ba", "4a", 0, 0.75, 0.125], ["N", "8e", 0, 0.25, 0.0536]], "relaxed_in": "r²SCAN", "starting_structure": "a calculated one, made by putting other elements into a structure from the Materials Project or the Crystallography Open Database and relaxing it with the learned potential PET-OMat"}, "ground_state": {"method": "r²SCAN", "program": "our DFT code", "energy_above_hull_meV_per_atom": 0, "magnetic_order": "none"}, "notes_on_the_results": {"notes": ["The remaining notes are on the crystal's structure and ground state.", "At its size, the gap in r²SCAN is typically 20 to 40% too narrow, by our tests, and can be under half the real one."]}, "run_times": {"this_property": ["Our DFT code, r²SCAN single point with Bader charges (14 atoms, 200 k-points): 13 s on 4 vCPUs (Intel Xeon)."]}}